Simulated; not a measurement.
{"formula": "Zr4NbIn3", "space_group": "I4/mcm", "property": "electric field gradients and quadrupole couplings", "method": {"name": "r²SCAN", "program": "dft", "known_error": "In our tests on 74 crystals, none a known magnet or with a U, 83 quadrupole couplings lay typically 10% from the measured ones, but small ones can be far off, and in four salts with nearly degenerate d orbitals Fe's Mössbauer splittings were mostly 1.6 to 3 times too large."}, "notes": ["The gradients are for atoms at rest. Vzz is the tensor's principal value of largest size. A coupling is the size of eQVzz/h, for the isotope's tabulated quadrupole moment Q (Stone, IAEA, INDC(NDS)-0833, 2021). A site's number counts its element's sites in the structure's order.", "Spin–orbit coupling is left out, which can move the gradients at and beside In. In our tests it moved some heavy elements' by next to nothing, and Bi's in Bi₂Se₃ by over half.", "The gradients are those of the magnetic state, whose order, uneven filling of the orbitals or slight distortion can give a site a gradient or an asymmetry that the structure's symmetry forbids. Where it makes a site's atoms differ, the largest is given. An NQR line leaves out the hyperfine field of that order, which would split it.", "The remaining notes are on the crystal's structure and ground state.", "r²SCAN can give a metal moments that are too large, or that the real one lacks, and can choose the wrong order."], "caution": "Some of these results are doubtful; see the notes after them.", "values": {"sites": {"Zr": {"Vzz_1e21_V_per_m2": 1.86, "asymmetry": 0.45, "isotope": "91Zr", "quadrupole_coupling_size_MHz": 7.89, "highest_NQR_line_MHz": 2.28}, "Nb": {"Vzz_1e21_V_per_m2": 3.13, "asymmetry": 0.0, "isotope": "93Nb", "quadrupole_coupling_size_MHz": 24.2, "highest_NQR_line_MHz": 4.04}, "In1": {"Vzz_1e21_V_per_m2": 8.38, "asymmetry": 0.0, "Vzz_axis": "along c (towards a neighbouring In)", "isotope": "115In", "quadrupole_coupling_size_MHz": 157, "highest_NQR_line_MHz": 26.1}, "In2": {"Vzz_1e21_V_per_m2": 2.29, "asymmetry": 0.9, "Vzz_axis": "along c", "isotope": "115In", "quadrupole_coupling_size_MHz": 42.7, "highest_NQR_line_MHz": 6.63}}}, "structure": {"cell": {"a": 11.28, "c": 5.538}, "sites": [["Zr", "16k", 0.0787, 0.2282, 0], ["Nb", "4b", 0, 0.5, 0.25], ["In", "4a", 0, 0, 0.25], ["In", "8h", 0.1616, 0.6616, 0]], "relaxed_in": "r²SCAN", "starting_structure": "a guess, made by putting other elements into another crystal's structure, and relaxing or resizing it with learned potentials"}, "ground_state": {"method": "r²SCAN", "program": "dft", "energy_above_hull_meV_per_atom": 27, "magnetic_order": "antiferromagnetic"}, "notes_on_the_results": {"notes": ["By Löwdin's projections, In1's p orbital along the axis of Vzz holds 0.73 electrons, and the two across it 0.94 each on average; In2's p orbital along the axis of Vzz holds 0.89 electrons, and the two across it 0.88 each on average. These counts move charge from anions to cations, so they compare only between sites with like neighbours, and to about 0.03 electron. In our tests such counts followed large changes of a gradient, but not always those of about 10%.", "At Zr and Nb, a coarser mesh of k-points may change the gradient by up to a quarter, or by 0.04 × 10²¹ V/m² where it is small.", "Where the asymmetry is near 1, Vzz's sign and axis say little."]}, "run_times": {"this_property": ["r²SCAN single point with electric field gradients, 2 runs (32 atoms, spin-polarised): 98 s (72 k-points) and 2.8 min (160 k-points) on 16 vCPUs (Intel Xeon).", "r²SCAN single point (32 atoms, 160 k-points, spin-polarised): 2.6 min on 16 vCPUs (AMD EPYC).", "Together these used 1.9 vCPU-hours."]}}